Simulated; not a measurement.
{"formula": "Li5Ni4MnO10", "space_group": "P-1", "property": "refractive index and optical absorption", "method": {"name": "r²SCAN+U by independent particles, moved to HSE06's gap, without excitons, local fields, phonons or spin–orbit coupling", "program": "dft", "known_error": "We have no test on magnets, and in our tests on 54 other crystals with direct gaps over 1.2 eV, it missed the refractive index measured below the gap by 3% on average."}, "notes": ["HSE06 can hold up moments and open a false gap in a compound that is really a metal, as many with one d electron or a mixed valence are.", "The onsets share the error of HSE06's gap. In our tests on 44 magnetic insulators of 3d metals, HSE06 missed the measured gap, mostly an edge of absorption, by 0.7 eV on average, and was usually too wide.", "Coordinates of k are in the reciprocal axes of the conventional cell.", "The remaining notes are on the crystal's structure and ground state.", "In our tests on oxides, the gap in r²SCAN with a U missed measured ones by 0.5 eV on average, and was about as often too wide as too narrow.", "r²SCAN+U can choose the wrong magnetic order, or give one to a crystal that really has none.", "With a U, an order of the d orbitals can distort a crystal far more than it really does."], "caution": "Some of these results are doubtful; see the notes after them.", "values": {"refractive_index_at_long_wavelengths": 2.4, "electronic_permittivity": 5.74, "refractive_index_at_589_nm": 2.85, "refractive_index_at_589_nm_by_polarisation": {"at 37° from b": 2.58, "at 8° from a": 2.96, "at 17° from c": 2.99}, "birefringence_at_long_wavelengths": 0.298, "birefringence_at_589_nm": 0.413, "abbe_number": null, "onset_of_direct_absorption_at_1_per_μm_eV": 2.14, "onset_above_band_gap_eV": 0.4, "onset_of_direct_absorption_at_10_per_μm_eV": 2.31, "direct_absorption_at_589_nm_per_μm": 0.5, "efficiency_of_an_ideal_solar_cell_0.5_μm_thick_by_direct_absorption_percent": 15.8}, "structure": {"cell": {"a": 5.758, "b": 7.651, "c": 9.92, "alpha": 72.09, "beta": 74.98, "gamma": 55.25}, "sites": [["Li", "2i", 0.2429, 0.4052, 0.3957], ["Li", "2i", 0.2473, 0.2077, 0.1907], ["Li", "2i", 0.2566, 0.5924, 0.6081], ["Li", "2i", 0.2574, 0.7906, 0.8091], ["Li", "2i", 0.2617, 0.0026, 0.9943], ["Ni", "2i", 0.2436, 0.596, 0.1005], ["Ni", "2i", 0.246, 0.7974, 0.2969], ["Ni", "2i", 0.2531, 0.2048, 0.7017], ["Ni", "2i", 0.2545, 0.4045, 0.8986], ["Mn", "2i", 0.2517, 0.0004, 0.4999], ["O", "2i", 0.0125, 0.9074, 0.6302], ["O", "2i", 0.0179, 0.1249, 0.8405], ["O", "2i", 0.0212, 0.499, 0.7589], ["O", "2i", 0.0234, 0.6815, 0.9554], ["O", "2i", 0.0296, 0.2739, 0.5546], ["O", "2i", 0.4741, 0.5046, 0.2409], ["O", "2i", 0.4823, 0.3166, 0.0414], ["O", "2i", 0.4851, 0.1239, 0.8445], ["O", "2i", 0.4901, 0.0914, 0.3676], ["O", "2i", 0.4976, 0.7251, 0.443]], "relaxed_in": "r²SCAN+U (U = 2.4 eV on Ni and 1.7 eV on Mn)", "starting_structure": "a calculated one from the Materials Project"}, "ground_state": {"method": "r²SCAN+U", "program": "dft", "energy_above_hull_meV_per_atom": 26, "magnetic_order": "ferromagnetic"}, "notes_on_the_results": {"notes": ["Every transition is moved up by 1.47 eV, which makes the least direct gap 2.07 eV, as in HSE06. The band gap in HSE06 is 1.74 eV, and without phonons nothing is absorbed between the two. The calculated cell is nearly 10 copies of a smaller one, whose bands it folds together, so the least direct gap here may be an indirect gap of that smaller cell.", "The transition across r²SCAN+U's least direct gap, at a point near k = (0.37, 0.71, −0.08) in this cell's folded zone, is weak: its Kane energy 2|p|²/m is 0.01 eV, as a mean over polarisations. No transition at that point up to 3.0 eV higher has a mean Kane energy of 1 eV.", "Some polarisation reaches 1 per μm at 2.10 eV, and at 2.18 eV all of them do, a spread of 0.08 eV. The first polarisation lies at 43° from c and the last at 49° from c, 88° apart.", "Up to 9 eV, the mean ε₂, smoothed by 0.1 eV, has peaks of 3.7 at 2.7 eV, 4.7 at 4.0 eV and 6.2 at 5.2 eV.", "Light of 589 nm lies above the direct gap, so the index there is the real part of a complex one, which we haven't tested and which can change fast with the wavelength. The mean index rises by 0.1788 from 656 to 486 nm, for an Abbe number of 10.4, which doesn't count, since the crystal absorbs at or near those wavelengths.", "Sunlight (AM1.5G) offers 21.4 mA/cm² above the band gap of 1.74 eV, of which a film 500 nm thick on a mirror, with no reflection at its front, absorbs 12.1 by direct transitions. With only the radiative loss of a perfect absorber with that gap, a film's efficiency would be 15.8%. That is as uncertain as the absorption near the edge.", "The shift exceeds the gap that it corrects, so the strength of the absorption near the edge is uncertain. Where that absorption is strong, the index is uncertain too, even at long wavelengths. In a magnet one shift for all transitions is crude, and those within an ion's own shell, which colour many such crystals, are missing.", "The remaining notes are on the crystal's structure and ground state.", "The crystal's relaxation began in space group P-1 with 20 atoms in the primitive cell, and didn't keep that symmetry."]}, "run_times": {"this_property": ["HSE06 single point with band energies (40 atoms, 24 k-points, bands at 6 k-points, spin-polarised): 3.7 min on 16 vCPUs (Intel Xeon).", "r²SCAN+U single point with independent-particle optics (40 atoms, 128 k-points, 309 bands, k·p interpolation between the k-points, spin-polarised): 7.8 min on 16 vCPUs (Intel Xeon).", "r²SCAN+U single point with independent-particle optics (40 atoms, 128 k-points, 1 k-point for the optics, 97 empty bands, spin-polarised): 2.8 min on 16 vCPUs (AMD EPYC).", "Together these used 3.8 vCPU-hours."]}}